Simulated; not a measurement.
{"formula": "TlIn3F10", "space_group": "Pmma", "property": "Seebeck coefficient against doping and temperature", "of": {"carriers": "holes"}, "method": {"name": "Boltzmann equation at a constant relaxation time, on r²SCAN's bands with spin–orbit coupling", "program": "The DFT code and BoltzTraP2 26.3.1", "known_error": "In our only tests with gaps over 1 eV in r²SCAN, on three oxides and TiCoSb, whose gaps reach 2.2 eV, it fell short of all 14 measured coefficients, typically by a third."}, "notes": ["BoltzTraP2 interpolated the bands from 161 k-points that symmetry leaves distinct, and misses further points near the edges by about 1 meV.", "Each mass is that of one parabolic band with as many holes and the same conductivity or Seebeck coefficient.", "While one sign of carrier conducts, the coefficient depends on how the relaxation time changes with energy, and not on its length. The second set of values has scattering in proportion to the density of states, which in doped crystals missed measurements by more, nearly always falling short, and sometimes had the wrong sign.", "Doping only moves the Fermi level in the static crystal's bands, which is crude at 10²¹ per cm³. Phonon drag and polarons are left out, and whether the crystal can be so doped or so heated isn't calculated.", "The remaining notes are on the crystal's structure and ground state.", "Without spin–orbit coupling, the gap in r²SCAN of a halide of Tl or Pb is typically about 10% too narrow."], "caution": "Some of these results are doubtful; see the notes after them.", "structure": {"cell": {"a": 7.984, "b": 7.806, "c": 6.648}, "sites": [["Tl", "2e", 0.25, 0, 0.0098], ["In", "2b", 0, 0.5, 0], ["In", "4h", 0, 0.2302, 0.5], ["F", "2d", 0, 0.5, 0.5], ["F", "2f", 0.25, 0.5, 0.9034], ["F", "4i", 0.0425, 0, 0.3242], ["F", "4k", 0.25, 0.2181, 0.5869], ["F", "8l", 0.0608, 0.3017, 0.1948]], "relaxed_in": "r²SCAN", "starting_structure": "a calculated one from the Materials Cloud three-dimensional crystals database, as copied in the data set Massive Atomic Diversity"}, "values": {"net_doping_per_cm3": [1e+18, 1e+19, 1e+20, 1e+21], "seebeck_coefficient_microvolt_per_K": {"300 K": [754, 556, 358, 162], "600 K": [802, 604, 405, 204], "900 K": [818, 620, 421, 218]}, "seebeck_coefficient_with_scattering_by_density_of_states_microvolt_per_K": {"300 K": [757, 559, 362, 183], "600 K": [848, 650, 452, 256], "900 K": [874, 675, 476, 275]}, "seebeck_coefficient_by_axis_microvolt_per_K": {"a": {"300 K": [734, 535, 337, 140], "600 K": [774, 576, 377, 175], "900 K": [790, 592, 393, 190]}, "b": {"300 K": [719, 521, 326, 153], "600 K": [801, 604, 406, 213], "900 K": [868, 670, 472, 281]}, "c": {"300 K": [811, 613, 414, 210], "600 K": [845, 647, 448, 243], "900 K": [849, 651, 452, 246]}}, "conductivity_over_relaxation_time_1e18_per_ohm_m_s": {"300 K": [0.0046, 0.046, 0.46, 4.5], "600 K": [0.0044, 0.044, 0.44, 4.3], "900 K": [0.0042, 0.042, 0.42, 4.1]}, "conductivity_over_relaxation_time_by_axis_1e18_per_ohm_m_s": {"a": {"300 K": [0.01, 0.1, 1.0, 9.0], "600 K": [0.0079, 0.079, 0.78, 7.2], "900 K": [0.0066, 0.066, 0.66, 6.1]}, "b": {"300 K": [6.5e-05, 0.00065, 0.0063, 0.052], "600 K": [5.2e-05, 0.00052, 0.0052, 0.049], "900 K": [5.6e-05, 0.00056, 0.0056, 0.056]}, "c": {"300 K": [0.0037, 0.037, 0.37, 4.3], "600 K": [0.0052, 0.052, 0.52, 5.6], "900 K": [0.0059, 0.059, 0.59, 6.2]}}, "fermi_level_below_the_valence_band_top_eV": {"300 K": [-0.17, -0.11, -0.05, 0.02], "600 K": [-0.38, -0.26, -0.14, -0.01], "900 K": [-0.6, -0.42, -0.24, -0.05]}, "conductivity_mass_in_electron_masses": {"300 K": [6.1, 6.1, 6.1, 6.3], "600 K": [6.5, 6.5, 6.5, 6.6], "900 K": [6.7, 6.7, 6.7, 6.8]}, "seebeck_mass_in_electron_masses": {"300 K": [7.5, 7.5, 7.5, 6.9], "600 K": [5.5, 5.5, 5.4, 5.0], "900 K": [4.1, 4.1, 4.1, 3.7]}, "highest_power_factor_over_relaxation_time_1e10_W_per_m_K2_s": {"300 K": 12, "600 K": 18, "900 K": 20}, "doping_at_that_power_factor_per_cm3": {"300 K": 9e+20, "600 K": 1e+21, "900 K": 1e+21}, "seebeck_coefficient_at_that_power_factor_microvolt_per_K": {"300 K": 172, "600 K": 204, "900 K": 218}, "gap_of_these_bands_eV": 4.27}, "ground_state": {"method": "r²SCAN", "program": "dft", "energy_above_hull_meV_per_atom": 0, "magnetic_order": "none"}, "notes_on_the_results": {"notes": ["The holes are so heavy that they may hop rather than move in bands, which the calculation assumes.", "The bands have a gap of 4.27 eV, against a gap of 4.28 eV without spin–orbit coupling.", "Within 0.3 eV of their top, the valence bands have maxima at Γ (one valley) and at the zone-boundary point k = (0.5, 0, 0.5) (one valley, 0.07 eV lower). Here k is in the reciprocal axes of the conventional cell. Valleys with a barrier of under 15 meV between them count as one.", "The values without an axis are for grains of all orientations side by side. It can conduct under 5% as well along b as it does at best, so the coefficient there is of little use.", "The highest power factor is sought among the dopings of 10¹⁷ to 10²¹ per cm³ that give the coefficient the carriers' own sign, and leave the Fermi level within 0.5 eV of the gap. At 600 and 900 K it is still rising at one of those limits."]}, "run_times": {"this_property": ["r²SCAN+SOC single point with band energies, 3 runs (28 atoms, 24 k-points): from 20 s (bands at 26 k-points) to 67 s (bands at 136 k-points) on 16 vCPUs, summing to 2.1 min.", "BoltzTraP2, band interpolation and Boltzmann transport (28 atoms, 8 bands, 161 irreducible k-points): 4 s on 4 vCPUs (Intel Xeon).", "BoltzTraP2, band interpolation and search for valleys (28 atoms, 8 bands, 161 irreducible k-points): 2 s on 4 vCPUs (Intel Xeon).", "Together these used 33 vCPU-minutes."]}}